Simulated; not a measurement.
{"series": "Loss of NEtMe from Hf(NEtMe)ₙCp₄₋ₙ as a radical, in the gas", "what_changes": "the number of NEtMe ligands, n", "about": "These values are gathered from the members' own records, and the series may have further members that aren't given here. A pair of members is compared in the methods that have both. The methods disagree on it if two put it in opposite orders, each by more than any stated margin, and it's otherwise too close to tell if one is within that margin. Signs are counted likewise. A percentage is null where the mean size is within the margin. Agreement between methods doesn't show that they're right.", "quantities": [{"quantity": "the reaction's enthalpy at 298 K, in kJ/mol", "methods_and_checks": ["Single points, in Gaussian bases, on PBE0-D3(BJ) structures, with shared vibrational and spin–orbit terms. CCSD(T) is in a triple-zeta basis, with MP2's correction to quadruple zeta. A member may never have been made. The check that follows covers only the members that are marked as within it. On 30 measured transition metals' bond enthalpies (nearly all to F, Cl or methyl, and none of them to Zr or Hf), ωB97M-V is off by a mean of 18 kJ/mol (4.8%), and passes the marks that were set beforehand."], "members": [{"member": "HfCp2(NEtMe)2", "ωB97M-V": 316.3, "PBE0-D3(BJ)": 296.2, "r²SCAN-D4": 288.4, "ωB97M(2)": 323.9}, {"member": "HfCp(NEtMe)3", "ωB97M-V": 376.1, "PBE0-D3(BJ)": 356.4, "r²SCAN-D4": 347.4, "ωB97M(2)": 383.7}, {"member": "Hf(NEtMe)4", "ωB97M-V": 398.1, "PBE0-D3(BJ)": 376.6, "r²SCAN-D4": 363.4, "ωB97M(2)": 398.8}], "agreement": {"margin": 4.0, "all methods": {"on_each_member's_sign": {"agree": 3, "disagree": 0}, "on_each_pair's_order": {"agree": 3, "disagree": 0}}, "PBE0-D3(BJ) against ωB97M-V": {"on_each_member's_sign": {"agree": 3, "disagree": 0}, "on_each_pair's_order": {"agree": 3, "disagree": 0}, "mean_difference": -20.4, "mean_absolute_difference_as_percent_of_the_mean_size": 5.6, "mean_absolute_difference_in_changes_between_members_as_percent_of_their_mean_size": 2.2}, "r²SCAN-D4 against ωB97M-V": {"on_each_member's_sign": {"agree": 3, "disagree": 0}, "on_each_pair's_order": {"agree": 3, "disagree": 0}, "mean_difference": -30.4, "mean_absolute_difference_as_percent_of_the_mean_size": 8.4, "mean_absolute_difference_in_changes_between_members_as_percent_of_their_mean_size": 8.3}, "ωB97M(2) against ωB97M-V": {"on_each_member's_sign": {"agree": 3, "disagree": 0}, "on_each_pair's_order": {"agree": 3, "disagree": 0}, "mean_difference": 5.3, "mean_absolute_difference_as_percent_of_the_mean_size": 1.5, "mean_absolute_difference_in_changes_between_members_as_percent_of_their_mean_size": 8.4}}}, {"quantity": "the length of the bond that breaks, in Å", "methods_and_checks": ["Relaxed in PBE0-D3(BJ), in the DFT code. On 33 measured gas-phase bond lengths, PBE0-D3(BJ) is off by a mean of 0.009 Å (0.5%), and passes the marks that were set beforehand."], "members": [{"member": "HfCp2(NEtMe)2", "PBE0-D3(BJ)": 2.077}, {"member": "HfCp(NEtMe)3", "PBE0-D3(BJ)": 2.058}, {"member": "Hf(NEtMe)4", "PBE0-D3(BJ)": 2.05}]}]}